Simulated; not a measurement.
{"formula": "BeAlSiO4(OH)", "space_group": "P2_1/c", "property": "the elastic constants, and the bulk, shear and Young's moduli, in a hybrid", "method": {"name": "small strains in a hybrid, starting from the crystal as relaxed in PBE0", "program": "dft", "run_in": "PBE0", "as_run": ["The DFT code strained the relaxed crystal in PBE0. Its stresses are corrected for a coarse k-mesh by runs of r²SCAN."], "in_general": "The crystal is strained slightly along each independent direction, in the hybrid that relaxed it and its own magnetic order. Each cell's atoms are relaxed on a coarse k-mesh, and r²SCAN's change of stress on a fine one corrects for that, except in a magnetic or correlated insulator, or where a strain nearly closes r²SCAN's gap. The moduli are Hill's means at 0 K. The DFT code relaxes the crystal and each strained cell's atoms, and gives the stresses. Our own scripts combine them and fit the constants."}, "notes": ["The DFT code strained the relaxed crystal in PBE0. Its stresses are corrected for a coarse k-mesh by runs of r²SCAN."], "structure": {"cell": {"a": 4.631, "b": 14.338, "c": 4.777, "beta": 100.28}, "sites": [["Be", "4e", 0.0429, 0.1989, 0.3261], ["Al", "4e", 0.4578, 0.5549, 0.2489], ["H", "4e", 0.5115, 0.2039, 0.4752], ["Si", "4e", 0.0367, 0.6005, 0.6768], ["O", "4e", 0.0251, 0.7001, 0.8431], ["O", "4e", 0.1525, 0.6233, 0.3794], ["O", "4e", 0.2643, 0.5329, 0.8816], ["O", "4e", 0.2875, 0.0527, 0.8997], ["O", "4e", 0.3777, 0.1676, 0.3408]], "relaxed_in": "PBE0", "starting_structure": "a measured one from the Crystallography Open Database"}, "values": {"bulk_modulus_in_GPa": 157, "shear_modulus_in_GPa": 100, "Young's_modulus_in_GPa": 247}, "notes_on_the_results": {"notes": ["Elastic constants in GPa (atoms relaxed under strains of about 1%, x along a and y in the plane of a and b): C₁₁ = 292, C₁₂ = 86.1, C₁₃ = 104, C₂₂ = 264, C₂₃ = 82.9, C₃₃ = 324, C₄₄ = 108, C₅₅ = 113, C₆₆ = 83.0, C₁₅ = 16.2, C₂₅ = 16.2, C₃₅ = −10.4, C₄₆ = 13.3.", "A polycrystal, by Hill's mean: bulk modulus 157 GPa, shear modulus 99.8 GPa, Young's modulus 247 GPa, Poisson's ratio 0.24.", "Held at the hybrid's lattice and not its own, and with its atoms relaxed, r²SCAN gives a bulk modulus of 158 GPa and a shear modulus of 101 GPa."]}, "run_times": {"this_calculation": ["r²SCAN relaxation in a fixed cell for the elastic constants, 9 runs (36 atoms, 72 k-points): from 12 s (5 steps) to 42 s (6 steps) on 16 vCPUs, summing to 3.6 min.", "PBE0 relaxation in a fixed cell for the elastic constants, 8 runs (36 atoms, 12 k-points): from 12 s to 29 s (both of those: 3 steps) on 16 vCPUs, summing to 2.4 min.", "r²SCAN single point for the elastic constants, 8 runs (36 atoms, 12 k-points): 10 to 11 s each on 4 vCPUs (Intel Xeon), summing to 81 s.", "r²SCAN single point for the elastic constants, 8 runs (36 atoms, 72 k-points): 5 to 25 s each on 16 vCPUs, summing to 90 s.", "Together these used 2.1 vCPU-hours."]}}